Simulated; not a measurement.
{"formula": "Nd2O2Se", "space_group": "P-3m1", "property": "refractive index and optical absorption", "method": {"name": "r²SCAN by independent particles, moved to HSE06's gap, without excitons, local fields, phonons or spin–orbit coupling", "program": "our DFT code"}, "notes": ["The 4f electrons of Nd are held in the core, so every transition from or to them is missing, and the real crystal can absorb light below these onsets.", "The onsets share the error of HSE06's gap. In our tests on six semiconductors with 4f electrons in the core, HSE06's gap was narrower than the measured one, mostly an edge of absorption, by 0.35 eV on average and by up to 0.6.", "The remaining notes are on the crystal's structure and ground state.", "Nd is calculated as trivalent, with its 4f electrons held in the core, so their moment and levels are left out. Its PAW file is pslibrary's, regenerated with an added f projector that was set by agreement with VASP.", "The gap in r²SCAN is usually too narrow, but the 4f levels that are left out, above all Pr's and Tb's, can really lie inside a wide gap, and make the real one narrower still."], "caution": "The crystal's structure or ground state is in some doubt; see the notes after the results.", "values": {"refractive_index_at_long_wavelengths": 2.26, "electronic_permittivity": 5.09, "refractive_index_at_589_nm": 2.34, "refractive_index_at_589_nm_by_polarisation": {"across c": 2.32, "along c": 2.36}, "birefringence_at_long_wavelengths": 0.034, "birefringence_at_589_nm": 0.035, "abbe_number": 22, "onset_of_direct_absorption_at_1_per_μm_eV": 4.08, "onset_above_band_gap_eV": 0.95, "onset_of_direct_absorption_at_10_per_μm_eV": 4.57, "direct_absorption_at_589_nm_per_μm": 0, "efficiency_of_an_ideal_solar_cell_0.5_μm_thick_by_direct_absorption_percent": 0.0}, "structure": {"cell": {"a": 4.005, "c": 7.042}, "sites": [["Nd", "2d", "1/3", "2/3", 0.2885], ["O", "2d", "1/3", "2/3", 0.6255], ["Se", "1a", 0, 0, 0]], "relaxed_in": "r²SCAN", "starting_structure": "a measured one from the Crystallography Open Database"}, "ground_state": {"method": "r²SCAN", "program": "our DFT code", "energy_above_hull_meV_per_atom": 0, "magnetic_order_without_4f_moments": "none"}, "notes_on_the_results": {"notes": ["Every transition is moved up by 0.52 eV, which makes the least direct gap 3.62 eV, as in HSE06. The band gap in HSE06 is 3.13 eV, and without phonons nothing is absorbed between the two.", "The transition across r²SCAN's least direct gap, at Γ, is weak: its Kane energy 2|p|²/m is 0.07 eV, as a mean over polarisations (0.10 across c and 0.00 along c). That is summed over the 2 transitions within about 0.03 eV of the lowest. The first transition at that point whose mean Kane energy is 1 eV or more lies 0.62 eV higher.", "Direct absorption that is under 1 per μm, but can still matter in a thick piece, begins at the least direct gap of 3.62 eV.", "Some polarisation reaches 1 per μm at 4.05 eV, and at 4.21 eV all of them do, a spread of 0.15 eV. By axis, it is first reached at 4.05 eV across c and 4.21 eV along c.", "Up to 11 eV, the mean ε₂, smoothed, has a peak of 11 at 7.5 eV.", "Sunlight (AM1.5G) offers 1.2 mA/cm² above the band gap of 3.13 eV, of which a film 500 nm thick on a mirror, with no reflection at its front, absorbs 0.0 by direct transitions. With only the radiative loss of a perfect absorber with that gap, a film's efficiency would be 0.0%. With so indirect a gap a real film also absorbs with a phonon's help, as silicon does, and could be far more efficient.", "The remaining notes are on the crystal's structure and ground state.", "Learned potentials relaxed some other structures of this formula and put them higher, and DFT didn't calculate them, so one may still be lower."], "on_the_method": {"known_error": "We have no test with 4f electrons held in the core, and in our tests on 54 other crystals with direct gaps over 1.2 eV, it missed the refractive index measured below the gap by 3% on average."}}, "run_times": {"this_property": ["Our DFT code, HSE06 single point (5 atoms, 144 k-points): 9 s on 16 vCPUs (AMD EPYC).", "Our DFT code, r²SCAN single point with independent-particle optics, 2 runs (5 atoms, 196 k-points): 5 s (1 k-point for the optics, 20 empty bands) and 2.4 min (30 empty bands) on 4 vCPUs (AMD EPYC).", "Together these used 12 vCPU-minutes."]}}